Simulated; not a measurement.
{"formula": "Nb5Si3", "space_group": "I4/mcm", "property": "Raman spectrum", "method": {"name": "harmonic modes at Γ, from force constants by perturbation theory in r²SCAN", "program": "The DFT code, with our own scripts for the modes and their symmetries", "known_error": "In our tests on 8 metals, half of 23 measured Raman lines were met within 2.1%, but three were 13 to 15% off."}, "notes": ["The lines' areas aren't calculated.", "The k-points can move a metal's low modes far: in our tests a denser mesh raised one by half in one metal, and made a large imaginary one real in another."], "caution": "Some of these results are doubtful; see the notes after them.", "values": {"lines_allowed_by_symmetry": 13, "strongest_line_cm-1": null, "strongest_line_percent_of_area": null, "strongest_line_efficiency_1e-9_per_cm_per_sr": null, "total_efficiency_1e-9_per_cm_per_sr": null, "lines": [{"frequency_cm-1": 156, "symmetry": "Eg", "kinetic_energy_and_motion": "Nb 91%"}, {"frequency_cm-1": 174, "symmetry": "Eg", "kinetic_energy_and_motion": "Nb 98%"}, {"frequency_cm-1": 184, "symmetry": "A1g", "kinetic_energy_and_motion": "Nb 96%"}, {"frequency_cm-1": 188, "symmetry": "B1g", "kinetic_energy_and_motion": "Nb 98%"}, {"frequency_cm-1": 194, "symmetry": "B2g", "kinetic_energy_and_motion": "Nb 99%"}, {"frequency_cm-1": 222, "symmetry": "Eg", "kinetic_energy_and_motion": "Nb 92%"}, {"frequency_cm-1": 227, "symmetry": "B2g", "kinetic_energy_and_motion": "Nb 98%"}, {"frequency_cm-1": 236, "symmetry": "A1g", "kinetic_energy_and_motion": "Nb 99%"}, {"frequency_cm-1": 342, "symmetry": "Eg", "kinetic_energy_and_motion": "Si 90%"}, {"frequency_cm-1": 359, "symmetry": "Eg", "kinetic_energy_and_motion": "Si 91%"}, {"frequency_cm-1": 389, "symmetry": "B1g", "kinetic_energy_and_motion": "Si 98%"}, {"frequency_cm-1": 468, "symmetry": "A1g", "kinetic_energy_and_motion": "Si 96%; stretches Si–Si"}, {"frequency_cm-1": 475, "symmetry": "B2g", "kinetic_energy_and_motion": "Si 97%; stretches Si–Si"}], "optical_modes_by_where_symmetry_allows_them": {"Raman": "3A1g + 2B1g + 3B2g + 5Eg", "infrared": "4A2u + 7Eu", "neither Raman nor infrared": "2A1u + 3A2g + 3B1u + B2u"}}, "structure": {"cell": {"a": 6.586, "c": 11.882}, "sites": [["Nb", "4c", 0, 0, 0], ["Nb", "16l", 0.1664, 0.6664, 0.1487], ["Si", "4a", 0, 0, 0.25], ["Si", "8h", 0.3713, 0.8713, 0]], "relaxed_in": "r²SCAN", "starting_structure": "a measured one from the Crystallography Open Database"}, "ground_state": {"method": "r²SCAN", "program": "dft", "energy_above_hull_meV_per_atom": 0, "magnetic_order": "none"}, "notes_on_the_results": {"notes": ["In r²SCAN the crystal has no gap, so any laser would be in resonance.", "A separate calculation of its harmonic spectrum, by frozen waves, found no imaginary mode at its own wavevectors.", "The remaining notes are on the crystal's structure and ground state.", "Learned potentials relaxed some other structures of this formula and put them higher, and DFT didn't calculate them, so one may still be lower."]}, "run_times": {"this_property": ["r²SCAN DFPT Γ-point phonons with their ground state (16 atoms, 432 k-points): 19 min on 16 vCPUs (AMD EPYC)."]}}